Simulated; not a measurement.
{"formula": "Hf3FeRu2", "space_group": "P4/mmm", "property": "magnetocrystalline anisotropy and orbital moments", "method": {"name": "r²SCAN with spin–orbit coupling, in the projected form, by second variation, summed by tetrahedra", "program": "dft", "known_error": "On 20 ferromagnetic metals in our tests, given their measured structures and orders, it had the measured easy direction for 16 and the anisotropy constant within a factor of two for 10, but another order can reverse its sign. r²SCAN has no unique form for spins that can tilt. On 60 random magnets with small cells, in the DFT code but with smearing, older PAW data and coarser k-meshes, the spin–orbit part in its multicollinear form, which we trust less, differed from the projected form's by a median of 21%, and had the other sign for 6. In the projected form, second variation came within 10% of self-consistent runs for 56 of the 58 of those that had both."}, "notes": ["With so heavy an element, second variation can be a third off a self-consistent result.", "The anisotropy is for 0 K, and includes the dipolar energy. We haven't tested the orbital moments against measurements.", "An element's sites are numbered as they come in the structure.", "The remaining notes are on the crystal's structure and ground state.", "r²SCAN puts the magnetic metals Cr, Fe and Co too low in energy beside many of their compounds, so one that has been made can seem unstable, most of all where that element is among its competing phases.", "r²SCAN can give a metal moments that are too large, or that the real one lacks, and can choose the wrong order."], "values": {"anisotropy_constant_MJ_per_m3": -0.5, "anisotropy_energy_meV_per_magnetic_atom": -0.31, "easy_plane_at_right_angles_to": "c", "direction_is_clear_of_the_k_point_error": true, "orbital_moments_μB": {"spins along c": {"Hf2": -0.01, "Fe": 0.02, "Ru": -0.003}, "spins along a": {"Hf2": -0.018, "Fe": 0.014, "Ru": -0.001}}}, "structure": {"cell": {"a": 3.208, "c": 9.575}, "sites": [["Hf", "1a", 0, 0, 0], ["Hf", "2g", 0, 0, 0.3393], ["Fe", "1d", 0.5, 0.5, 0.5], ["Ru", "2h", 0.5, 0.5, 0.1685]], "relaxed_in": "r²SCAN", "starting_structure": "a calculated one from the Alexandria database"}, "ground_state": {"method": "r²SCAN", "program": "dft", "energy_above_hull_meV_per_atom": 21, "magnetic_order": "antiferromagnetic"}, "notes_on_the_results": {"notes": ["In the calculated order, spins are parallel out to 9.07 Å, and opposed in all of the Fe–Fe pairs at 9.57 Å and in none at 9.62 Å. The real crystal's pattern can be another.", "Spin–orbit coupling is added to the collinear state by second variation. In r²SCAN the spin moments within atomic spheres are Hf2 ±0.16, Fe ±1.20, Ru ±0.03 μB.", "The spins lie in the plane at right angles to c. Along c they cost 0.306 meV per magnetic atom more, so K = −0.50 MJ/m³, to within about 0.12 from the k-points and how they are summed.", "In meV per magnetic atom, the energy along a less that along c is made of −0.183 from spin–orbit coupling in second variation with smearing, −0.118 from removing the smearing and −0.005 from the dipolar fields between the atoms (without a sample's shape). Half the change in each element's spin–orbit energy is Hf −0.089, Fe +0.003, Ru −0.060. That splits what two elements cause together equally between them, and would add up to the first part if second order were exact. The shares leave out what removing the smearing adds, so they are at best a rough guide to which element causes the anisotropy.", "Orbital moments are means over a site's atoms, projected on orthogonalised (Löwdin) atomic orbitals, in second variation, and positive where parallel to the atom's spin.", "The dipolar part is summed over the spin density of the run without spin–orbit coupling. It leaves out each atom's field on itself, taking an atom to be all the points that lie nearest to it. With touching spheres as the atoms, it would be −0.004 meV per magnetic atom, in place of −0.005.", "In its projected form, r²SCAN sees the spin density only along the direction that is being tested, so a tilt of the spins away from that direction has no exchange field.", "The finest k-mesh has 5,292 points. The directions' energies are summed on it by tetrahedra, which have no smearing but converge more slowly with the k-mesh. The density, the spin and orbital moments and the elements' shares have a Gaussian smearing of 0.1 eV. The PAW data and the cutoff, of 561 eV, are the defaults of the DFT code."]}, "run_times": {"this_property": ["r²SCAN single point (12 atoms, 196 k-points, spin-polarised): 17 s on 8 vCPUs (Intel Xeon).", "NumPy and SciPy, dipolar sum over the spin density: 5 s on 8 vCPUs (Intel Xeon).", "r²SCAN single point with force-theorem magnetic anisotropy, continued from the converged state, 3 runs (12 atoms, 196 k-points, spin-polarised): from 58 s to 7.0 min (5,292-point k-mesh for the non-self-consistent bands) on 8 vCPUs (Intel Xeon), summing to 12 min.", "Together these used 96 vCPU-minutes."]}}